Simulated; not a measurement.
{"formula": "SrLa3NiCoO8", "space_group": "Pm", "property": "electronic permittivity and Born charges", "method": {"name": "HSE06 perturbation theory, with the ions held, on the structure from r²SCAN+U (U = 2.4 eV on Ni and 2.3 eV on Co), in its magnetic order", "program": "dft", "known_error": "In our tests of HSE06 on 15 magnetic insulators, beside four in which it gave no value or didn't finish, the electronic permittivity was typically 6% from the measured one, and no crystal's mean error was much over 10%, except in two compounds of Eu, whose values were 20 and 51% too high."}, "notes": ["The indices and the reflectance, at normal incidence, hold well below the gap and above the vibrations, and the polarisability is by Clausius and Mossotti's relation. A single permittivity is a mean over directions, and the single index and the reflectance follow from the mean electronic permittivity. The principal indices are listed lowest first, and the birefringence is their spread.", "Tensors have x along a and y in the plane of a and b, and a Born tensor is that of the atom at its site's listed position, with a row for each direction of the field. An element's sites are numbered in the structure's order.", "The remaining notes are on the crystal's structure and ground state.", "In our tests on oxides, the gap in r²SCAN with a U missed measured ones by 0.5 eV on average, and was about as often too wide as too narrow.", "r²SCAN+U can choose the wrong magnetic order, or give one to a crystal that really has none.", "With a U, an order of the d orbitals can distort a crystal far more than it really does."], "caution": "Some of these results are doubtful; see the notes after them.", "values": {"electronic_permittivity": 5.1, "refractive_index": 2.26, "principal_refractive_indices": [2.174, 2.283, 2.317], "birefringence": 0.143, "reflectance_below_the_gap": 0.149, "electronic_polarisability_Å3_per_formula_unit": 25.7, "electronic_permittivity_tensor": [[5.37, 0, -0.01], [0, 5.21, 0], [-0.01, 0, 4.73]], "born_charges_e": [{"site": "Sr", "mean": 2.51, "tensor": [[2.26, 0, 0.02], [0, 2.57, 0], [0.02, 0, 2.72]]}, {"site": "La1", "mean": 4.14, "tensor": [[3.76, 0, 0.04], [0, 4.22, 0], [0.04, 0, 4.44]]}, {"site": "La2", "mean": 4.16, "tensor": [[4.1, 0, -0.03], [0, 3.55, 0], [-0.04, 0, 4.84]]}, {"site": "La3", "mean": 4.07, "tensor": [[4.01, 0, -0.06], [0, 3.58, 0], [-0.06, 0, 4.62]]}, {"site": "Ni", "mean": 2.15, "tensor": [[2.21, 0, 0.03], [0, 2.26, 0], [-0.01, 0, 1.97]]}, {"site": "Co", "mean": 2.9, "tensor": [[3.34, 0, -0.1], [0, 2.93, 0], [-0.04, 0, 2.43]]}, {"site": "O1", "mean": -2.6, "tensor": [[-1.92, 0, 0.01], [0, -2.55, 0], [0, 0, -3.31]]}, {"site": "O2", "mean": -2.6, "tensor": [[-2.67, 0, 0], [0, -2.67, 0], [0, 0, -2.44]]}, {"site": "O3", "mean": -2.64, "tensor": [[-2.28, 0, -0.01], [0, -2.25, 0], [0, 0, -3.39]]}, {"site": "O4", "mean": -2.58, "tensor": [[-2.38, 0, 0.06], [0, -1.74, 0], [0.06, 0, -3.63]]}, {"site": "O5", "mean": -2.37, "tensor": [[-2.6, 0.57, 0.07], [0.55, -2.46, 0.2], [0.16, 0.04, -2.05]]}, {"site": "O6", "mean": -2.39, "tensor": [[-2.61, -0.56, -0.04], [-0.55, -2.49, 0.21], [-0.15, 0.09, -2.07]]}]}, "structure": {"cell": {"a": 5.394, "b": 5.398, "c": 6.941, "beta": 112.86}, "sites": [["Sr", "1a", 0, 0, 0], ["La", "1a", 0.2801, 0, 0.5612], ["La", "1b", 0.5093, 0.5, 0.0075], ["La", "1b", 0.7798, 0.5, 0.5658], ["Ni", "1a", 0.6381, 0, 0.2787], ["Co", "1b", 0.1374, 0.5, 0.2766], ["O", "1a", 0.4677, 0, 0.9359], ["O", "1a", 0.8035, 0, 0.6129], ["O", "1b", 0.3229, 0.5, 0.6452], ["O", "1b", 0.9531, 0.5, 0.9286], ["O", "2c", 0.3893, 0.2593, 0.2878], ["O", "2c", 0.8997, 0.2577, 0.2916]], "relaxed_in": "r²SCAN+U (U = 2.4 eV on Ni and 2.3 eV on Co)", "starting_structure": "a calculated one from the Materials Project"}, "ground_state": {"method": "r²SCAN+U", "program": "dft", "energy_above_hull_meV_per_atom": 0, "magnetic_order": "antiferromagnetic"}, "notes_on_the_results": {"notes": ["Where the gap without exact exchange is narrow or closed, as it is here, HSE06's electronic permittivity can be far off.", "The structure's stability wasn't tested in HSE06. In r²SCAN+U a vibration at Γ is imaginary, at 47i cm⁻¹.", "The remaining notes are on the crystal's structure and ground state.", "The crystal's relaxation began in space group Amm2 with 14 atoms in the primitive cell, and didn't keep that symmetry."]}, "run_times": {"this_property": ["HSE06 single point (28 atoms, 24 k-points, spin-polarised): 39 min on 16 vCPUs (Intel Xeon).", "HSE06 DFPT permittivity and Born charges with their ground state (28 atoms, 24 k-points, further k-points of its own for the field's response, spin-polarised): 48 min on 32 vCPUs (Intel Xeon).", "Together these used 36 vCPU-hours."]}}